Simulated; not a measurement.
{"material": "amorphous SiO₂/largely crystalline HfO₂ with an oxide layer of 75% Ti and 25% Sn", "family": "dipole layers between amorphous silica and largely crystalline hafnia", "design": {"dopant": "Sn", "codopant": "Ti", "share": 75}, "added_cations_1e14_per_cm2": {"Sn": 1.81, "Ti": 5.44}, "method": "Learned potentials made this structure. NEP89 quenched the two films, and PET-MAD relaxed them, and then, with every mass set to 25 u, melted the middle of the stack at 5000 K, held it at 3200 K for 4.5 ps, cooled it to 1400 K in 9 ps and then to 100 K, and relaxed it. r²SCAN at 500 eV (PAW, Γ point, dipole correction) then relaxed it for up to 12 steps, towards 0.12 eV/Å. Atoms tagged 0 stayed where the potentials put them, and those tagged 2 moved as one body. The undoped stacks' and crystalline oxides' values were calculated beforehand in the DFT code, with the same PAW files. A threshold shift is the vacuum step of a blank, which is the same stack with a layer of HfO₂, less this stack's.", "check_against_measurements": "This method missed its check: for six elements, differences between mean shifts were 0.32 V off, where 0.25 was allowed and predicting no change gives 0.44. That supports a large change's direction, and not its size. The other quantities are unchecked. No measured shift was compared for Sn. Measured with Ti alone, in other stacks: about +0.25 V for 1 nm of its oxide (Maeng et al., Applied Physics Letters 96, 082905, 2010).", "limits": "There is no silicon channel, gate metal or fixed charge, and the layer was put at the interface by hand. The potentials have no explicit long-range electrostatics. PET-MAD's energies favour large dipoles more than r²SCAN's do, so it probably exaggerates differences between layers. The slab's free faces can set its gap. The melt's height is fixed by an assumed volume for each oxide, which the added thickness mostly repeats.", "note": "This is one small glass. Its step scatters from glass to glass by 0.6 to 1.2 V, depending on the layer, so only the mean of many is a prediction. A state's shares are as the DFT code divides it among the atoms, and another division would give other shares.", "zero_of_the_shifts": "The blank only adds HfO₂ to HfO₂, which should shift nothing, yet its vacuum step lies 0.26 ± 0.05 V from that of the stack with no layer, for an unknown cause. So the zero of these shifts is unsure by about that much, and those from the blank were mostly more negative than the measured ones. This layer's mean shift is negative from the blank and positive from the stack with no layer, so the calculation doesn't show which way it moves a threshold.", "threshold_shift_of_all_cells_V": {"mean": -0.15, "standard_error": 0.065, "cells": 123, "mean_from_the_stack_with_no_layer": 0.126}, "r2SCAN": {"vacuum_step_hafnia_less_silica_eV": -2.249, "slab_gap_eV": 3.054, "highest_filled_state_shares": {"Si": 0.01, "O": 0.96, "Hf": 0.01, "Ti": 0.02, "Sn": 0.0}, "lowest_empty_state_shares": {"Si": 0.0, "O": 0.21, "Hf": 0.03, "Ti": 0.75, "Sn": 0.01}, "threshold_shift_V": 0.877, "largest_force_left_eV_per_angstrom": 0.113, "dopants": {"Sn": {"effective_coordination_number": 5.11, "oxygen_bond_angstrom": 2.071, "share_of_its_oxygens_on_Si": 0.18, "share_of_its_oxygens_on_Hf": 0.64}, "Ti": {"effective_coordination_number": 3.84, "oxygen_bond_angstrom": 1.834, "share_of_its_oxygens_on_Si": 0.14, "share_of_its_oxygens_on_Hf": 0.67}}, "Si_O_Si_bridges": 43, "oxygens_on_one_Si": 10, "O_O_bonds": 0}, "structure_from_the_learned_potentials": {"cell_angstrom": [10.5, 10.5, 29.0], "elements": "Si Si Si O Si O Si O O O O Si Si Si Si O O Si O Si Si O O Si O Si O O Si O O Si O Si O Si Si O Si Si Si O O O O O O O O Si O O O O Si O O O O O O O O O O O O O O O O O O Hf Hf O O O O O O O O O Hf O O O O O O O O Hf O O O Hf O Hf O O Hf O Hf Hf Hf O O O Hf O O Hf Hf O O Hf O O Hf Hf O O O Hf Hf O O Hf Hf O Hf O O O O Hf Hf O O Hf O O Ti O O O Ti Ti Sn O O Sn O O O O O O Ti O O O O Ti Ti O", "tags": "101111000111011101011101101001101000010001110000010101001001000001010111211112112111222122212111221211221122222222112222112121111211212112121221111111111111111111111111", "positions_angstrom": [[2.796, 6.621, 11.409], [4.583, 10.281, 6.196], [5.54, 6.036, 11.124], [6.12, 0.809, 13.655], [9.408, 9.283, 13.439], [8.268, 3.944, 10.17], [7.96, 3.932, 8.582], [3.571, 0.845, 5.438], [2.392, 4.998, 7.7], [2.273, 1.336, 12.914], [5.831, 6.84, 9.746], [8.388, 6.682, 11.991], [2.43, 1.911, 5.955], [2.287, 1.503, 11.264], [4.591, 3.038, 10.529], [3.129, 0.717, 10.034], [4.439, 0.126, 7.799], [2.205, 2.032, 14.448], [9.932, 1.533, 7.454], [8.816, 3.677, 11.674], [6.262, 2.23, 12.838], [4.305, 6.535, 12.027], [4.771, 2.489, 8.977], [10.047, 0.012, 10.736], [5.248, 4.495, 10.711], [3.667, 1.329, 8.601], [3.098, 6.52, 9.809], [2.744, 3.464, 5.527], [8.448, 7.494, 6.753], [0.498, 9.31, 13.796], [2.27, 8.05, 12.014], [3.612, 7.319, 6.483], [1.957, 3.599, 14.193], [7.721, 10.218, 6.015], [0.664, 5.128, 5.834], [2.115, 6.365, 8.532], [6.062, 6.389, 8.222], [7.765, 2.713, 12.44], [2.249, 4.91, 6.075], [8.604, 1.15, 8.308], [9.87, 1.815, 5.851], [3.001, 2.979, 10.989], [10.49, 9.098, 10.042], [8.885, 7.089, 10.509], [9.361, 3.34, 5.513], [0.924, 1.578, 5.386], [7.606, 2.42, 8.123], [9.434, 7.773, 8.031], [8.337, 8.736, 5.712], [10.021, 7.643, 9.5], [4.711, 6.505, 7.361], [4.701, 5.435, 15.8], [7.852, 10.403, 7.627], [3.697, 1.823, 15.122], [9.651, 4.77, 6.257], [9.295, 4.494, 7.829], [0.681, 6.539, 9.275], [6.132, 10.405, 5.669], [3.072, 6.178, 5.427], [9.036, 5.227, 12.346], [4.128, 8.732, 5.897], [7.008, 7.414, 7.447], [8.808, 6.131, 5.923], [6.715, 4.896, 8.211], [2.352, 7.602, 7.493], [8.801, 7.818, 13.054], [8.712, 0.802, 5.271], [9.274, 10.23, 12.131], [2.51, 1.845, 7.582], [8.958, 0.801, 9.824], [6.819, 6.352, 12.047], [10.339, 3.245, 11.845], [8.709, 1.626, 23.655], [3.146, 6.898, 19.56], [8.576, 10.42, 19.588], [4.658, 5.189, 19.916], [4.653, 10.42, 18.151], [8.679, 3.377, 21.701], [4.726, 3.489, 17.96], [9.639, 3.806, 14.465], [1.024, 8.612, 23.729], [4.554, 1.715, 19.992], [9.898, 3.169, 17.962], [1.842, 10.243, 17.923], [4.833, 5.114, 22.185], [8.712, 8.619, 23.665], [8.676, 10.366, 21.709], [10.355, 5.252, 16.485], [5.953, 3.368, 21.889], [3.463, 1.619, 23.667], [8.682, 6.876, 21.7], [9.845, 0.047, 17.849], [0.709, 6.871, 21.9], [3.221, 3.408, 19.46], [4.614, 8.564, 20.0], [9.851, 4.885, 20.054], [3.464, 8.61, 23.655], [7.423, 6.868, 23.281], [0.038, 8.293, 16.352], [10.089, 5.123, 22.186], [2.078, 1.659, 19.494], [6.698, 6.68, 18.204], [7.417, 3.372, 23.281], [3.43, 6.848, 21.707], [8.252, 6.894, 19.663], [3.146, 10.389, 19.541], [10.089, 8.618, 22.198], [3.423, 10.371, 21.71], [3.424, 3.359, 21.701], [3.462, 5.106, 23.661], [10.089, 1.62, 22.193], [1.022, 1.62, 23.724], [1.019, 5.12, 23.719], [7.42, 10.37, 23.289], [5.872, 1.659, 18.367], [0.597, 6.483, 14.124], [0.701, 3.37, 21.903], [2.174, 10.366, 23.299], [6.273, 8.616, 23.713], [0.702, 10.367, 21.915], [8.606, 3.201, 19.644], [5.797, 8.681, 18.264], [6.268, 5.119, 23.711], [8.598, 9.824, 14.742], [8.709, 5.127, 23.652], [0.602, 4.602, 13.173], [4.915, 0.184, 15.055], [8.668, 1.838, 16.095], [2.646, 7.422, 15.308], [2.172, 6.862, 23.292], [0.549, 8.601, 18.31], [9.798, 1.565, 20.102], [4.832, 1.62, 22.191], [9.872, 8.825, 20.026], [6.27, 1.625, 23.714], [7.118, 3.384, 18.274], [7.284, 1.465, 19.807], [4.84, 8.614, 22.189], [0.543, 5.049, 18.415], [5.948, 10.369, 21.905], [7.307, 8.712, 19.668], [2.173, 3.366, 23.29], [5.955, 6.864, 21.89], [1.918, 3.528, 17.854], [8.61, 0.162, 16.358], [5.394, 8.731, 16.038], [2.114, 5.143, 19.817], [7.278, 4.368, 15.943], [2.103, 8.536, 13.738], [8.991, 3.78, 16.028], [0.976, 1.648, 17.649], [2.063, 8.576, 19.772], [1.796, 5.484, 11.864], [5.448, 3.564, 15.641], [5.856, 1.663, 16.304], [1.152, 1.481, 15.609], [7.255, 10.31, 17.688], [4.224, 7.277, 17.845], [9.735, 6.862, 18.456], [7.321, 5.053, 20.016], [4.303, 7.152, 16.016], [3.45, 9.671, 14.156], [5.575, 3.416, 13.701], [1.672, 6.788, 17.86], [0.819, 0.972, 10.857], [0.791, 6.765, 15.868], [6.095, 4.956, 18.675], [5.424, 2.019, 11.47]]}, "structure_after_r2SCAN": {"cell_angstrom": [10.5, 10.5, 29.0], "elements": "Si Si Si O Si O Si O O O O Si Si Si Si O O Si O Si Si O O Si O Si O O Si O O Si O Si O Si Si O Si Si Si O O O O O O O O Si O O O O Si O O O O O O O O O O O O O O O O O O Hf Hf O O O O O O O O O Hf O O O O O O O O Hf O O O Hf O Hf O O Hf O Hf Hf Hf O O O Hf O O Hf Hf O O Hf O O Hf Hf O O O Hf Hf O O Hf Hf O Hf O O O O Hf Hf O O Hf O O Ti O O O Ti Ti Sn O O Sn O O O O O O Ti O O O O Ti Ti O", "tags": "101111000111011101011101101001101000010001110000010101001001000001010111211112112111222122212111221211221122222222112222112121111211212112121221111111111111111111111111", "positions_angstrom": [[2.958, 6.622, 11.341], [4.583, 10.281, 6.196], [5.67, 5.985, 11.133], [6.373, 0.651, 13.464], [9.6, 9.147, 13.356], [8.295, 3.953, 10.162], [7.96, 3.932, 8.582], [3.571, 0.845, 5.438], [2.392, 4.998, 7.7], [2.463, 1.109, 12.876], [5.91, 6.812, 9.767], [8.529, 6.554, 11.984], [2.43, 1.911, 5.955], [2.382, 1.377, 11.252], [4.682, 2.987, 10.54], [3.178, 0.636, 10.005], [4.439, 0.126, 7.799], [2.51, 1.88, 14.36], [9.932, 1.533, 7.454], [8.994, 3.604, 11.576], [6.519, 2.09, 12.691], [4.445, 6.56, 12.005], [4.771, 2.489, 8.977], [10.104, -0.036, 10.698], [5.295, 4.459, 10.747], [3.667, 1.329, 8.601], [3.175, 6.564, 9.743], [2.744, 3.464, 5.527], [8.448, 7.494, 6.753], [0.686, 9.229, 13.711], [2.404, 8.031, 11.962], [3.612, 7.319, 6.483], [2.244, 3.436, 14.03], [7.721, 10.218, 6.015], [0.664, 5.128, 5.834], [2.115, 6.365, 8.532], [6.062, 6.389, 8.222], [8.039, 2.535, 12.329], [2.249, 4.91, 6.075], [8.604, 1.15, 8.308], [9.87, 1.815, 5.851], [3.115, 2.859, 11.068], [10.541, 9.057, 10.003], [8.939, 7.014, 10.499], [9.361, 3.34, 5.513], [0.924, 1.578, 5.386], [7.606, 2.42, 8.123], [9.434, 7.773, 8.031], [8.337, 8.736, 5.712], [10.04, 7.61, 9.481], [4.711, 6.505, 7.361], [5.123, 5.304, 15.624], [7.852, 10.403, 7.627], [4.008, 1.654, 15.002], [9.651, 4.77, 6.257], [9.295, 4.494, 7.829], [0.7, 6.505, 9.293], [6.132, 10.405, 5.669], [3.072, 6.178, 5.427], [9.196, 5.107, 12.334], [4.128, 8.732, 5.897], [7.008, 7.414, 7.447], [8.808, 6.131, 5.923], [6.715, 4.896, 8.211], [2.352, 7.602, 7.493], [9.017, 7.666, 13.036], [8.712, 0.802, 5.271], [9.353, 10.119, 12.094], [2.51, 1.845, 7.582], [9.016, 0.787, 9.816], [6.954, 6.24, 12.073], [10.546, 3.23, 11.619], [9.22, 1.426, 23.462], [3.637, 6.701, 19.358], [9.053, 10.213, 19.418], [5.166, 4.997, 19.729], [5.111, 10.229, 17.955], [9.19, 3.177, 21.508], [5.214, 3.316, 17.756], [9.971, 3.55, 14.304], [1.535, 8.412, 23.536], [5.061, 1.53, 19.798], [10.38, 2.961, 17.812], [2.302, 10.062, 17.767], [5.344, 4.915, 21.992], [9.223, 8.419, 23.472], [9.187, 10.166, 21.516], [10.816, 5.007, 16.331], [6.464, 3.168, 21.696], [3.974, 1.419, 23.474], [9.192, 6.677, 21.507], [10.297, -0.162, 17.693], [1.22, 6.671, 21.707], [3.726, 3.218, 19.273], [5.112, 8.364, 19.803], [10.349, 4.693, 19.87], [3.975, 8.41, 23.462], [7.934, 6.668, 23.089], [0.547, 8.114, 16.184], [10.6, 4.923, 21.994], [2.584, 1.466, 19.334], [7.18, 6.486, 18.019], [7.928, 3.172, 23.088], [3.94, 6.648, 21.514], [8.743, 6.713, 19.473], [3.637, 10.183, 19.357], [10.6, 8.418, 22.005], [3.934, 10.172, 21.518], [3.935, 3.159, 21.509], [3.973, 4.906, 23.468], [10.6, 1.42, 22.001], [1.533, 1.421, 23.531], [1.53, 4.921, 23.526], [7.931, 10.17, 23.096], [6.367, 1.455, 18.176], [0.83, 6.315, 13.987], [1.212, 3.17, 21.71], [2.684, 10.166, 23.106], [6.784, 8.416, 23.52], [1.213, 10.168, 21.722], [9.091, 2.997, 19.467], [6.261, 8.483, 18.049], [6.779, 4.919, 23.518], [8.79, 9.642, 14.676], [9.22, 4.927, 23.459], [0.88, 4.445, 13.008], [5.256, 0.043, 14.92], [9.012, 1.684, 15.995], [3.005, 7.199, 15.09], [2.683, 6.662, 23.099], [1.039, 8.391, 18.138], [10.305, 1.362, 19.915], [5.343, 1.42, 21.998], [10.352, 8.606, 19.845], [6.781, 1.425, 23.521], [7.609, 3.184, 18.097], [7.785, 1.272, 19.626], [5.351, 8.414, 21.996], [1.046, 4.847, 18.25], [6.459, 10.169, 21.712], [7.79, 8.519, 19.453], [2.684, 3.166, 23.097], [6.466, 6.665, 21.698], [2.407, 3.319, 17.698], [9.03, 0.006, 16.237], [5.813, 8.557, 15.851], [2.621, 4.94, 19.649], [7.693, 4.22, 15.801], [2.329, 8.491, 13.684], [9.401, 3.591, 15.889], [1.418, 1.459, 17.544], [2.557, 8.375, 19.596], [2.026, 5.422, 11.764], [5.865, 3.429, 15.522], [6.249, 1.501, 16.121], [1.466, 1.343, 15.531], [7.682, 10.159, 17.538], [4.676, 7.115, 17.63], [10.208, 6.661, 18.254], [7.829, 4.863, 19.83], [4.696, 7.015, 15.781], [3.734, 9.53, 14.116], [5.887, 3.281, 13.594], [2.155, 6.581, 17.716], [0.888, 0.891, 10.888], [1.196, 6.537, 15.683], [6.602, 4.768, 18.49], [5.627, 1.96, 11.354]]}, "run_times": ["melt and quench of 2 cells with the learned potential PET-MAD, 64 runs (168 atoms): 2,200 to 5,316 s each on 4 vCPUs (AMD EPYC, Intel Xeon).", "r²SCAN relaxation, 128 runs (168 atoms): 105 to 1,274 s each on 16 vCPUs (AMD EPYC, Intel Xeon).", "HSE06 single point, 4 runs (168 atoms): 670 to 1,073 s each on 16 vCPUs (AMD EPYC, Intel Xeon)."]}